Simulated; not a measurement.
{"formula": "CrSO4·3H2O", "space_group": "Cc", "property": "band gap and magnetic moments under pressure", "method": {"name": "r²SCAN+U (U = 1 eV on Cr), from cells of slightly less and more volume with the shape and atoms relaxed, at 0 K", "program": "dft", "known_error": "In our tests of r²SCAN on nine mostly stiff crystals without moments, the gap's dE/d ln V was on average 1.0 eV from the measured one and its dE/dP 7 meV per GPa, though a soft crystal's error per GPa can be many times that, and those tests say nothing of a magnet's slopes."}, "notes": ["The remaining notes are on the crystal's structure and ground state.", "In our tests on oxides, the gap in r²SCAN with a U missed measured ones by 0.5 eV on average, and was about as often too wide as too narrow.", "r²SCAN+U can choose the wrong magnetic order, or give one to a crystal that really has none."], "caution": "Some of these results are doubtful; see the notes after them.", "structure": {"cell": {"a": 5.629, "b": 13.271, "c": 7.485, "beta": 95.21}, "sites": [["Cr", "4a", 0, 0.134, 0], ["H", "4a", 0.0863, 0.1051, 0.3567], ["H", "4a", 0.0501, 0.3349, 0.5352], ["H", "4a", 0.1855, 0.3092, 0.7253], ["H", "4a", 0.2341, 0.1977, 0.2926], ["H", "4a", 0.3654, 0.0812, 0.7924], ["H", "4a", 0.3894, 0.0252, 0.9793], ["S", "4a", 0.2387, 0.3832, 0.0808], ["O", "4a", 0.021, 0.4406, 0.1118], ["O", "4a", 0.1685, 0.1321, 0.2562], ["O", "4a", 0.1829, 0.3005, 0.9518], ["O", "4a", 0.1996, 0.3091, 0.595], ["O", "4a", 0.3207, 0.0859, 0.9165], ["O", "4a", 0.3313, 0.3351, 0.2544], ["O", "4a", 0.4208, 0.4506, 0.0158]], "relaxed_in": "r²SCAN+U (U = 1 eV on Cr)", "starting_structure": "a measured one from the Crystallography Open Database"}, "values": {"gap_slope_with_pressure_meV_per_GPa": -18.7, "gap_slope_with_log_volume_eV": 0.73, "least_direct_gap_slope_with_log_volume_eV": 0.61, "log_moment_slope_with_log_volume": 0.02, "hydrostatic_bulk_modulus_GPa": 39.4}, "ground_state": {"method": "r²SCAN+U", "program": "dft", "energy_above_hull_meV_per_atom": 62, "band_gap_eV": 2.5, "magnetic_order": "antiferromagnetic"}, "notes_on_the_results": {"notes": ["With 2% less and more volume (steps of 0.02 in ln V), and the shape and atoms relaxed, in the same magnetic order, the pressure changes by +0.83 and −0.75 GPa, which is a bulk modulus of 39.4 GPa. Each 1% of volume changes a by 0.48%, b by 0.37% and c by 0.14%, and the angles too.", "The r²SCAN+U gap changes by −15 meV when squeezed and by +15 meV when stretched, so dE/d ln V is 0.73 eV and dE/dP is −18.7 meV per GPa.", "The least direct gap changes by −12 meV when squeezed and by +12 meV when stretched, so its dE/d ln V is 0.61 eV and its dE/dP is −15.5 meV per GPa.", "The integral of the spin density's size, which is 0.27 μB per atom, changes by −0.05% when squeezed and by +0.05% when stretched, so d ln m/d ln V is 0.02.", "A slope of under 1 eV in the volume is within the method's error, so even its sign is unsure."]}, "run_times": {"this_property": ["r²SCAN+U relaxation in a fixed cell, 7 runs (60 atoms, 80 k-points, spin-polarised): from 75 s (2 steps) to 3.4 min (7 steps) on 16 vCPUs (AMD EPYC), summing to 18 min.", "r²SCAN+U single point with band energies, 3 runs (60 atoms, 80 k-points, spin-polarised): from 73 s to 81 s (both of those: bands at 30 k-points) on 16 vCPUs, summing to 3.9 min.", "Together these used 5.9 vCPU-hours."]}}